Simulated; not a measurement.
{"formula": "CrN", "space_group": "Fm-3m", "property": "relaxed structure and ground state", "method": {"name": "r²SCAN", "program": "ABINIT 10.8.3", "in_general": "The crystal is relaxed with density functional theory in ABINIT, a plane-wave PAW code, using r²SCAN, a meta-GGA functional, with spin. DFT starts from a learned potential's guess (PET-MAD or PET-OMat) where that lies near the starting structure, and from the starting structure too where the guess goes far. A few collinear magnetic orders are tried wherever a moment survives, and the relaxation keeps the starting symmetry unless such an order lowers it. All this is at 0 K, for perfectly ordered crystals, without zero-point energy, spin–orbit coupling, a Hubbard U or long-range dispersion forces. ABINIT's PAW files are the JTH set, which was made with PBE.", "caveats": ["With this program's PAW files, the formation energies of some oxides, nitrides and fluorides lay 0.04 to 0.07 eV per atom from another program's in tests."]}, "values": {"volume_Å3_per_atom": 8.89, "density_g_per_cm3": 6.17, "formation_energy_eV_per_atom": -0.857, "band_gap_eV": 0.26, "least_direct_gap_eV": 0.62, "magnetic_order": "antiferromagnetic", "net_spin_moment_μB_per_formula_unit": 0.0, "largest_atomic_spin_moment_μB": 2.33}, "structure": {"cell": {"a": 4.143}, "sites": [["Cr", "4a", 0, 0, 0], ["N", "4b", 0.5, 0.5, 0.5]], "relaxed_in": "r²SCAN", "starting_structure": "a measured one from the Crystallography Open Database", "before_relaxation": {"space_group": "Fm-3m", "cell": {"a": 4.148}, "sites": [["Cr", "4a", 0, 0, 0], ["N", "4b", 0.5, 0.5, 0.5]]}}, "measured": ["Measured at an unlisted temperature: a = 4.148 Å (Nolze et al., Mineralogical Magazine, 2006; COD 9016422). The relaxed volume is 0.4% smaller."], "notes_on_the_results": {"notes": ["Relaxed CrN: space group Fm-3m, 2 atoms in the primitive cell, 8.89 Å³ per atom, 6.17 g/cm³", "Neighbours: Cr has 6 N at 2.07 Å and 12 Cr at 2.93 Å [CrN₆ octahedron]. N has 6 Cr at 2.07 Å.", "Formation energy: −0.857 eV per atom, from antiferromagnetic bcc Cr (space group Im-3m) and N₂ molecules.", "Magnetism: antiferromagnetic, with no net moment. Spins are opposed in half of the Cr–Cr pairs at 2.93 Å and in 2/3 at 4.14 Å. The spins form (110) layers 1.5 Å apart, two up and two down. The pairs that N bridges at over 140° are Cr–N–Cr at 4.14 Å (180°), 2/3 opposed. The moments within atomic spheres, whose radii are about 0.4 of each atom's shortest bond and so grow with it, are Cr ±2.33 μB.", "This is the lowest state found from nine collinear starts. On the structure relaxed from parallel spins, rougher runs with fewer k-points give the states these energies in meV per Cr, by the share of Cr–Cr pairs that are opposed: 2/3 at 2.96 Å and 1/3 at 4.18 Å, −238; 7/12 at 2.96 Å and half at 4.18 Å, −230; half at 2.96 Å and all at 4.18 Å, −201; this order (half at 2.96 Å and 2/3 at 4.18 Å), −190; parallel, 0. With each relaxed and with the full k-points, this state lies 246 meV per Cr below parallel spins. The order that is lowest in the list ends 31 meV per Cr above this one. The list leaves out further states, from −177 up.", "By our own fit to the orders' energies, the Cr–Cr pairs at 2.96 Å favour opposed spins, yet this order has half of them parallel. So a non-collinear order, which this search leaves out, is likely to be lower on the undistorted crystal, although this order's distortion can make up for that.", "This order strains the crystal by up to 1.7% and shifts atoms by up to 0.08 Å, which is averaged out in the structure above.", "Band gap (r²SCAN): 0.26 eV, indirect. The least direct gap is 0.62 eV. That is in the zone of the magnetic cell, which is 4 times as large as the crystal's primitive cell and folds its bands."]}, "run_times": {"this_calculation": ["ABINIT, r²SCAN single point, 18 runs: from 26 s (2 atoms, 13×13×13 k-mesh, light settings) to 15 min (8 atoms, 1,024 k-points, spin-polarised, light settings) on 16 vCPUs, summing to 85 min.", "The learned potential PET-OMat, finite-difference Hessian to precondition DFT's relaxation, 10 runs: from 7 s (2 atoms) to 10 s (8 atoms) on 4 vCPUs (AMD EPYC), summing to 92 s.", "ABINIT, r²SCAN relaxation, 10 runs (spin-polarised): from 2.8 min (4 atoms, 512 k-points, 2 steps) to 20 min (8 atoms, 128 k-points, 5 steps) on 16 vCPUs, summing to 1.9 h.", "ABINIT, r²SCAN single point with band energies (8 atoms, 256 k-points, bands at 335 k-points, spin-polarised): 9.0 min on 16 vCPUs (AMD EPYC).", "Together these used 56 vCPU-hours."]}}